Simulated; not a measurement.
{"formula": "C15H14O5S", "space_group": "P-1", "property": "effective masses", "method": {"name": "r²SCAN+rVV10 without spin–orbit coupling or phonons, as the bare bands' conductivity masses, averaged over each edge's carriers at 300 K", "program": "The DFT code and BoltzTraP2 26.3.1"}, "notes": ["A carrier's mass is the harmonic mean over directions.", "The distance to the next band is the least at one k-point, among the states within 0.1 eV of the edge.", "A density-of-states mass gives the effective density of states at 300 K, and can lie under the conductivity mass where a band isn't parabolic.", "Values are capped at 50 mₑ. A heavier mass is only rough, and the interpolation's noise can make it far too light.", "Coordinates of k are in the reciprocal axes of the conventional cell.", "The remaining notes are on the crystal's structure and ground state.", "In a crystal of molecules, the gap in r²SCAN+rVV10 was typically 35 to 45% narrower than by G₀W₀ in our tests."], "caution": "The crystal's structure or ground state is in some doubt; see the notes after the results.", "structure": {"cell": {"a": 7.682, "b": 8.653, "c": 11.069, "alpha": 98.67, "beta": 103.93, "gamma": 105.7}, "sites": [["C", "2i", 0.0188, 0.2969, 0.0953], ["C", "2i", 0.0407, 0.5838, 0.7123], ["C", "2i", 0.0658, 0.3428, 0.2286], ["C", "2i", 0.1403, 0.675, 0.9784], ["C", "2i", 0.1384, 0.2209, 0.0339], ["C", "2i", 0.1733, 0.0146, 0.3798], ["C", "2i", 0.1979, 0.5569, 0.7884], ["C", "2i", 0.2552, 0.9174, 0.461], ["C", "2i", 0.2502, 0.603, 0.9214], ["C", "2i", 0.2961, 0.7804, 0.4067], ["C", "2i", 0.2934, 0.9673, 0.5934], ["C", "2i", 0.3727, 0.6909, 0.4857], ["C", "2i", 0.3724, 0.879, 0.6739], ["C", "2i", 0.3483, 0.0391, 0.8577], ["C", "2i", 0.4082, 0.739, 0.6167], ["H", "2i", 0.0027, 0.5484, 0.6091], ["H", "2i", 0.0677, 0.1679, 0.9324], ["H", "2i", 0.1448, 0.1206, 0.4317], ["H", "2i", 0.178, 0.7109, 0.0819], ["H", "2i", 0.1877, 0.3201, 0.2861], ["H", "2i", 0.1721, 0.1261, 0.0811], ["H", "2i", 0.2669, 0.7451, 0.3041], ["H", "2i", 0.2732, 0.3146, 0.0452], ["H", "2i", 0.1949, 0.0044, 0.8171], ["H", "2i", 0.2639, 0.0768, 0.6322], ["H", "2i", 0.3739, 0.5828, 0.9789], ["H", "2i", 0.404, 0.5823, 0.4474], ["H", "2i", 0.3831, 0.0424, 0.9593], ["H", "2i", 0.4171, 0.1597, 0.8428], ["O", "2i", 0.1372, 0.9846, 0.2637], ["O", "2i", 0.2331, 0.383, 0.5879], ["O", "2i", 0.4169, 0.9161, 0.802], ["O", "2i", 0.4687, 0.4231, 0.7977], ["O", "2i", 0.4866, 0.6497, 0.6961], ["S", "2i", 0.3427, 0.4824, 0.7133]], "relaxed_in": "r²SCAN+rVV10", "starting_structure": "a measured one from the Crystallography Open Database"}, "values": {"electron_mass_mₑ": 43, "electron_masses_by_direction_mₑ": {"at 4° from [110]": 22, "at 10° from [101]": "over 50", "at 3° from [1−1−1]": "over 50"}, "electron_density_of_states_mass_mₑ": 13, "effective_density_of_conduction_states_at_300_K_per_cm3": 1.2e+21, "conduction_bottom_at": "zone-boundary point k = (0.5, −0.5, 0)", "distance_to_the_next_conduction_band_eV": 0.16, "hole_mass_mₑ": 38, "hole_masses_by_direction_mₑ": {"at 2° from b": 25, "at 17° from a": 34, "at 9° from the normal to the ab plane": "over 50"}, "hole_density_of_states_mass_mₑ": 11, "effective_density_of_valence_states_at_300_K_per_cm3": 9e+20, "valence_top_at": "zone-boundary point k = (−0.5, 0.5, 0.5)", "distance_to_the_next_valence_band_eV": 0.28}, "ground_state": {"method": "r²SCAN+rVV10", "program": "dft", "energy_above_hull_meV_per_atom": 246, "magnetic_order": "none"}, "notes_on_the_results": {"notes": ["Electrons, whose edge lies at the zone-boundary point k = (0.5, −0.5, 0): 21.7 mₑ at 4° from [110], 51 at 10° from [101] and 220 at 3° from [1−1−1], with a harmonic mean of 42.8. Their density-of-states mass, with all bands and valleys, is 13.2 mₑ. At the edge's own wavevector, the next band lies 0.31 eV higher. Among the states within 0.1 eV of the edge, that vertical distance falls to about 0.16 eV.", "Holes, whose edge lies at the zone-boundary point k = (−0.5, 0.5, 0.5): 25.2 mₑ at 2° from b, 34.0 at 17° from a and 100 at 9° from the normal to the ab plane, with a harmonic mean of 37.9. Their density-of-states mass, with all bands and valleys, is 10.8 mₑ. At the edge's own wavevector, the next band lies 0.37 eV lower. Among the states within 0.1 eV of the edge, that vertical distance falls to about 0.28 eV.", "The remaining notes are on the crystal's structure and ground state.", "The crystal's relaxation moved far from the starting structure.", "Its volume ends 7% smaller than in the measured structure from which it began. The calculation leaves out thermal and zero-point expansion."], "on_the_method": {"known_error": "We have no test on crystals of molecules or on bands as narrow as its electrons' and holes', whose masses depend strongly on the functional, and whose real carriers often hop as small polarons."}}, "run_times": {"this_property": ["r²SCAN+rVV10 single point with band energies, 4 runs (70 atoms, 18 k-points): from 22 s (bands at 35 k-points) to 2.6 min (bands at 320 k-points) on 16 vCPUs (Intel Xeon), summing to 5.2 min.", "BoltzTraP2, band interpolation and Boltzmann transport (70 atoms, 4 bands, 57 irreducible k-points): 3 s on 4 vCPUs (AMD EPYC).", "Together these used 83 vCPU-minutes."]}}